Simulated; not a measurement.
{"formula": "Ti5CoZn4", "space_group": "P4/mmm", "property": "Bader charges", "method": {"name": "r²SCAN, with Bader's analysis of the density", "program": "our DFT code", "known_error": "In our tests on over 100 crystals, our DFT code's and VASP's mean charges of an element differed by 0.01 e in the median, and by about 0.3 e at most, in perchlorates, where our DFT code's match a calculation with all the electrons."}, "notes": ["Sites are numbered by element in the order of the structure's list, and are given only where an element's atoms differ by 0.05 e or more.", "A Bader charge is not an oxidation state: in a salt it's usually smaller, and in an alloy it also counts how the atoms share the space.", "Our own script averages the atoms' charges, and gives any maximum of the density on a bond between two like atoms of a non-metal or metalloid to those atoms.", "Electrons between the atoms, as in an electride, count as an atom's unless the density has a maximum there.", "The remaining notes are on the crystal's structure and ground state.", "r²SCAN puts the magnetic metals Cr, Fe and Co too low in energy beside many of their compounds, so one that has been made can seem unstable, most of all where that element is among its competing phases.", "r²SCAN can give a metal moments that are too large, or that the real one lacks, and can choose the wrong order."], "values": {"mean_charges_e": {"Ti": 1.12, "Co": -1.34, "Zn": -1.07}, "charges_of_unlike_sites_e": {"Ti1": 1.08, "Ti2": 1.08, "Ti3": 1.18}, "mean_basin_volumes_Å3": {"Ti": 11.7, "Co": 16.8, "Zn": 18.8}}, "structure": {"cell": {"a": 2.975, "c": 17.002}, "sites": [["Ti", "1a", 0, 0, 0], ["Ti", "2g", 0, 0, 0.2087], ["Ti", "2g", 0, 0, 0.4129], ["Co", "1d", 0.5, 0.5, 0.5], ["Zn", "2h", 0.5, 0.5, 0.1045], ["Zn", "2h", 0.5, 0.5, 0.3118]], "relaxed_in": "r²SCAN", "starting_structure": "a calculated one from the Alexandria database"}, "ground_state": {"method": "r²SCAN", "program": "our DFT code", "energy_above_hull_meV_per_atom": 28, "magnetic_order": "ferrimagnetic"}, "run_times": {"this_property": ["Our DFT code, r²SCAN single point with Bader charges (10 atoms, 576 k-points, spin-polarised): 89 s on 4 vCPUs (AMD EPYC)."]}}